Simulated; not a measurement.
{"formula": "RbGeSbTe3", "space_group": "P2_1/m", "property": "refractive index and optical absorption", "method": {"name": "r²SCAN+rVV10 by independent particles, moved to HSE06's gap, without excitons, local fields, phonons or spin–orbit coupling", "program": "dft", "known_error": "In our tests on 54 crystals with direct gaps over 1.2 eV, it missed the refractive index measured below the gap by 3% on average, while Abbe numbers were about a quarter too high, and absorption near the edge was often only half the measured."}, "notes": ["If p, d or f levels of Sb and Te form a band edge, spin–orbit coupling mixes them, which can brighten a weak or forbidden transition, though not one that parity forbids, and can shrink the spread between polarisations.", "The onsets share the error of HSE06's gap. In our tests on 150 semiconductors to which it gave 1 to 4 eV, HSE06 missed the measured gap by 0.3 eV on average, and was up to about 1 eV too narrow in ionic ones.", "The remaining notes are on the crystal's structure and ground state.", "Without spin–orbit coupling, a narrow gap in r²SCAN+rVV10 of a compound of Sb, Te, Hg or Tl can be too wide as well as too narrow."], "caution": "Some of these results are doubtful; see the notes after them.", "values": {"refractive_index_at_long_wavelengths": 3.64, "electronic_permittivity": 13.3, "refractive_index_at_589_nm": 3.79, "refractive_index_at_589_nm_by_polarisation": {"along b": 3.96, "at 26° from c": 3.64, "at 47° from a": 4.17}, "birefringence_at_long_wavelengths": 0.97, "birefringence_at_589_nm": 0.522, "abbe_number": null, "onset_of_direct_absorption_at_1_per_μm_eV": 1.32, "onset_above_band_gap_eV": 0.31, "onset_of_direct_absorption_at_10_per_μm_eV": 1.55, "direct_absorption_at_589_nm_per_μm": 33, "efficiency_of_an_ideal_solar_cell_0.5_μm_thick_by_direct_absorption_percent": 23.3}, "structure": {"cell": {"a": 9.251, "b": 4.246, "c": 11.818, "beta": 111.51}, "sites": [["Rb", "2e", 0.2361, 0.25, 0.2879], ["Ge", "2e", 0.1164, 0.25, 0.549], ["Sb", "2e", 0.6323, 0.25, 0.1569], ["Te", "2e", 0.1112, 0.25, 0.7743], ["Te", "2e", 0.6203, 0.25, 0.9021], ["Te", "2e", 0.6699, 0.25, 0.4297]], "relaxed_in": "r²SCAN+rVV10", "starting_structure": "a calculated one from the Alexandria database"}, "ground_state": {"method": "r²SCAN+rVV10", "program": "dft", "energy_above_hull_meV_per_atom": 17, "magnetic_order": "none"}, "notes_on_the_results": {"notes": ["Every transition is moved up by 0.26 eV, which makes the least direct gap 1.25 eV, as in HSE06. The band gap in HSE06 is 1.01 eV, and without phonons nothing is absorbed between the two.", "The transition across r²SCAN+rVV10's least direct gap, at Γ, is weak: its Kane energy 2|p|²/m is 0.88 eV, as a mean over polarisations. The first transition at that point whose mean Kane energy is 1 eV or more lies 0.69 eV higher.", "Some polarisation reaches 1 per μm at 1.26 eV, and at 1.54 eV all of them do, a spread of 0.28 eV. The first polarisation lies at 37° from a and the last at 30° from a, 66° apart.", "Up to 8 eV, the mean ε₂, smoothed by 0.1 eV, has peaks of 14 at 1.8 eV and 20 at 3.3 eV.", "Light of 589 nm lies above the direct gap, so the index there is the real part of a complex one, which we haven't tested and which can change fast with the wavelength. The mean index rises by 0.1531 from 656 to 486 nm, for an Abbe number of 18.1, which doesn't count, since the crystal absorbs at or near those wavelengths.", "Sunlight (AM1.5G) offers 47.5 mA/cm² above the band gap of 1.01 eV, of which a film 500 nm thick on a mirror, with no reflection at its front, absorbs 35.4 by direct transitions. With only the radiative loss of a perfect absorber with that gap, a film's efficiency would be 23.3%.", "Spin–orbit coupling, which is left out, narrows the least direct gap by 0.06 eV, and may move the onsets by as much."]}, "run_times": {"this_property": ["HSE06 single point with band energies (12 atoms, 48 k-points, bands at 6 k-points): 18 s on 32 vCPUs (AMD EPYC).", "r²SCAN+rVV10 single point with independent-particle optics (12 atoms, 72 k-points, 160 bands, k·p interpolation between the k-points): 52 s on 16 vCPUs (Intel Xeon).", "r²SCAN+rVV10 single point with independent-particle optics (12 atoms, 72 k-points, 1 k-point for the optics, 21 empty bands): 23 s on 16 vCPUs (Intel Xeon).", "Together these used 30 vCPU-minutes."]}}